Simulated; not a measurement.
{"material": "amorphous SiO₂/largely crystalline HfO₂ with an oxide layer of Ta, at 10.9×10¹⁴ cations/cm²", "family": "thinner and thicker dipole layers between amorphous silica and largely crystalline hafnia", "design": {"dopant": "Ta", "codopant": null, "share": 50, "cations": 12}, "added_cations_1e14_per_cm2": {"Ta": 10.88}, "method": "Learned potentials made this structure. NEP89 quenched the two films, and PET-MAD relaxed them, and then, with every mass set to 25 u, melted the middle of the stack at 5000 K, held it at 3200 K for 4.5 ps, cooled it to 1400 K in 9 ps and then to 100 K, and relaxed it. r²SCAN at 500 eV (PAW, Γ point, dipole correction) then relaxed it for up to 12 steps, towards 0.12 eV/Å. Atoms tagged 0 stayed where the potentials put them, and those tagged 2 moved as one body. The undoped stacks' and crystalline oxides' values were calculated beforehand in the DFT code, with the same PAW files. A threshold shift is the vacuum step of a blank, which is the same stack with a layer of HfO₂, less this stack's. The blank's layer has as many cations as this one. What HSE06 adds to the blank is taken from a blank with eight. No cell was tested for whether bonds still join the silica to the hafnia.", "check_against_measurements": "At this dose the method failed its check. With La, Al and Y, mean shifts from the blank were 0.37 V off, where predicting no shift gives 0.29, though the three came out in the measured order. From the stack with no layer, which wasn't the check's zero, they were 0.20 V off. The measured values were interpolated or scaled from other doses, and the other elements and quantities are unchecked at this one. Measured with Ta alone, in other stacks: about +0.1 V from a cap of unknown dose (Sato et al., VLSI Symposium 2008).", "limits": "There is no silicon channel, gate metal or fixed charge, and the layer was put at the interface by hand. The potentials have no explicit long-range electrostatics. PET-MAD's energies favour large dipoles more than r²SCAN's do, so it probably exaggerates differences between layers. The slab's free faces can set its gap. The melt's height is fixed by an assumed volume for each oxide, which the added thickness mostly repeats.", "note": "This is one small glass. Its step scatters from glass to glass by 0.6 to 1.2 V, depending on the layer, so only the mean of many is a prediction. A state's shares are as the DFT code divides it among the atoms, and another division would give other shares.", "zero_of_the_shifts": "The blank only adds HfO₂ to HfO₂, which should shift nothing, yet its vacuum step lies 0.41 ± 0.05 V from that of the stack with no layer, for an unknown cause. So the zero of these shifts is unsure by about that much, and those from the blank were mostly more negative than the measured ones. This layer's mean shift is negative from the blank and positive from the stack with no layer, so the calculation doesn't show which way it moves a threshold.", "threshold_shift_of_all_cells_V": {"mean": -0.365, "standard_error": 0.061, "cells": 128, "mean_from_the_stack_with_no_layer": 0.045}, "r2SCAN": {"vacuum_step_hafnia_less_silica_eV": -1.058, "slab_gap_eV": 3.803, "highest_filled_state_shares": {"Si": 0.0, "O": 0.94, "Hf": 0.04, "Ta": 0.02}, "lowest_empty_state_shares": {"Si": 0.0, "O": 0.33, "Hf": 0.04, "Ta": 0.63}, "threshold_shift_V": -0.629, "largest_force_left_eV_per_angstrom": 0.072, "dopants": {"Ta": {"effective_coordination_number": 4.8, "oxygen_bond_angstrom": 1.921, "share_of_its_oxygens_on_Si": 0.05, "share_of_its_oxygens_on_Hf": 0.6}}, "Si_O_Si_bridges": 47, "oxygens_on_one_Si": 2, "O_O_bonds": 0}, "structure_from_the_learned_potentials": {"cell_angstrom": [10.5, 10.5, 31.0], "elements": "Si O Si O O O O O O Si O O O O Si Si O Si O Si O O O O Si O Si Si O O Si O O Si Si Si O O O Si O Si O O O Si Si Si Si O O O O O O O O O O O Si Si O O Si O O Si O O O O Hf O O O O O O O O O O O Hf Hf Hf O Hf O O O O O Hf Hf O O Hf O Hf O O O Hf O O O O Hf Hf O O Hf O O O O Hf Hf O O Hf Hf O O Hf O O Hf O O O Hf Hf O O O Hf O Hf O Hf O O Ta O O O O O O Ta Ta O Ta Ta O O Ta Ta O O O Ta O O O O O O Ta O O O O O O Ta O O Ta O Ta O O", "tags": "111010101100101011100001100001100000100110101101111001101110001000011100111121222112111212221112212122221211222122212111211211122111122112212222111111111111111111111111111111111111111111", "positions_angstrom": [[5.343, 9.41, 11.266], [10.297, 0.718, 10.013], [2.486, 8.95, 11.342], [9.895, 1.526, 6.032], [6.198, 2.597, 12.058], [2.95, 8.216, 5.31], [5.26, 7.031, 13.955], [3.954, 6.67, 8.735], [8.616, 1.726, 11.688], [9.012, 0.355, 10.931], [7.539, 0.433, 5.264], [5.524, 9.154, 5.235], [1.532, 7.657, 11.501], [8.316, 4.594, 7.676], [7.998, 8.705, 12.733], [4.426, 3.384, 8.558], [3.638, 1.923, 12.313], [7.252, 4.473, 8.883], [1.733, 2.196, 10.52], [0.412, 2.685, 6.575], [1.203, 8.597, 7.221], [1.874, 0.763, 8.2], [1.94, 2.366, 6.159], [7.509, 5.752, 9.91], [8.391, 5.848, 11.309], [10.326, 4.081, 6.01], [7.068, 9.426, 5.705], [8.041, 10.284, 8.305], [0.317, 2.795, 8.204], [5.448, 8.505, 9.927], [2.116, 1.5, 11.96], [9.375, 7.399, 7.256], [2.1, 6.208, 6.804], [9.219, 7.242, 5.638], [4.06, 9.236, 5.965], [2.875, 1.327, 7.01], [1.307, 2.004, 13.256], [3.12, 4.274, 8.23], [8.546, 5.795, 5.313], [7.648, 2.995, 11.441], [6.55, 9.268, 12.273], [1.636, 7.568, 6.032], [8.046, 7.142, 12.24], [5.764, 4.244, 8.205], [7.537, 3.182, 9.83], [4.901, 1.978, 11.326], [8.265, 1.59, 6.141], [4.164, 8.255, 8.961], [0.622, 6.887, 10.394], [4.535, 2.942, 10.093], [7.838, 10.314, 9.897], [0.289, 7.352, 5.105], [3.415, 0.221, 5.966], [9.987, 5.948, 11.028], [2.923, 8.944, 9.769], [9.588, 9.929, 7.969], [8.135, 4.418, 12.064], [5.12, 0.445, 10.83], [4.376, 3.893, 18.407], [7.849, 1.303, 7.719], [10.303, 8.498, 8.019], [2.657, 5.803, 8.279], [1.507, 5.985, 9.395], [7.112, 9.356, 7.337], [8.732, 4.411, 6.132], [4.313, 8.902, 7.516], [8.168, 8.371, 5.104], [0.902, 1.627, 9.227], [1.91, 10.383, 11.789], [10.413, 8.079, 9.558], [4.19, 2.051, 7.655], [7.878, 3.098, 5.639], [4.364, 9.854, 20.595], [8.742, 1.017, 19.919], [0.881, 5.848, 22.298], [4.163, 9.473, 18.385], [0.787, 4.205, 25.895], [4.326, 0.747, 22.256], [4.289, 4.205, 25.895], [0.788, 9.454, 25.896], [9.54, 1.796, 23.886], [0.57, 1.822, 16.463], [0.601, 3.084, 22.012], [7.788, 9.453, 25.895], [8.064, 3.086, 15.572], [0.839, 4.572, 20.644], [6.135, 7.255, 21.721], [4.29, 9.453, 25.895], [2.6, 7.171, 21.81], [6.039, 9.771, 24.076], [6.037, 1.798, 23.886], [9.54, 9.77, 24.075], [0.916, 8.375, 21.863], [7.943, 9.129, 18.478], [9.716, 2.336, 18.306], [2.538, 8.303, 25.466], [4.285, 7.013, 25.833], [2.899, 3.047, 15.492], [9.54, 3.054, 25.468], [9.143, 9.635, 12.0], [4.289, 5.638, 24.365], [7.791, 4.204, 25.896], [7.791, 7.012, 25.836], [4.29, 1.764, 25.842], [9.516, 7.423, 21.746], [2.538, 4.523, 24.077], [4.166, 5.852, 22.214], [7.843, 7.166, 20.105], [9.54, 4.518, 24.073], [6.039, 3.053, 25.469], [9.54, 8.303, 25.467], [9.468, 3.417, 20.066], [0.789, 7.012, 25.84], [4.29, 0.391, 24.37], [2.533, 7.049, 23.882], [4.907, 3.187, 21.347], [0.79, 1.763, 25.841], [1.23, 8.915, 18.276], [4.158, 4.802, 20.17], [1.044, 9.722, 20.301], [2.541, 1.801, 23.888], [7.577, 3.172, 21.663], [9.365, 1.968, 21.674], [2.539, 3.055, 25.47], [0.654, 0.619, 21.964], [2.764, 8.454, 20.101], [2.371, 1.913, 21.77], [6.04, 4.521, 24.078], [6.04, 7.046, 23.884], [7.96, 4.965, 20.428], [9.844, 5.943, 20.313], [7.577, 5.31, 18.457], [6.019, 5.495, 20.624], [7.79, 0.388, 24.368], [0.788, 5.64, 24.366], [6.067, 2.912, 15.979], [0.819, 4.065, 18.485], [7.789, 1.762, 25.838], [0.79, 0.391, 24.369], [7.926, 5.959, 22.28], [7.791, 5.638, 24.366], [9.542, 7.046, 23.884], [6.039, 8.304, 25.466], [2.54, 9.775, 24.078], [4.269, 1.46, 17.29], [6.091, 1.908, 21.832], [2.427, 10.323, 16.227], [3.984, 8.83, 12.116], [7.814, 1.236, 14.534], [4.403, 6.595, 18.833], [6.75, 7.317, 16.712], [6.073, 0.698, 20.337], [0.833, 10.35, 17.088], [4.433, 10.266, 16.644], [9.708, 3.116, 14.424], [6.078, 6.148, 15.397], [8.013, 10.376, 15.692], [6.33, 10.105, 16.475], [9.844, 9.801, 16.119], [0.382, 5.313, 17.151], [3.137, 7.68, 18.202], [2.371, 5.917, 20.19], [6.017, 8.752, 20.249], [0.923, 4.753, 15.468], [0.989, 2.869, 14.933], [7.799, 0.674, 22.26], [9.605, 9.113, 20.449], [3.9, 8.098, 16.32], [2.138, 8.124, 14.037], [1.888, 6.44, 17.436], [4.396, 10.113, 14.656], [4.395, 3.301, 16.646], [0.51, 0.805, 18.76], [7.412, 4.987, 14.956], [7.764, 8.605, 22.046], [2.585, 3.431, 20.547], [4.674, 5.2, 16.04], [9.636, 6.783, 17.363], [7.976, 7.136, 18.172], [9.291, 3.928, 17.006], [2.656, 0.531, 20.339], [3.832, 8.347, 14.357], [8.029, 8.932, 14.336], [7.763, 9.756, 20.295], [8.416, 1.474, 17.003], [4.333, 8.427, 22.042]]}, "structure_after_r2SCAN": {"cell_angstrom": [10.5, 10.5, 31.0], "elements": "Si O Si O O O O O O Si O O O O Si Si O Si O Si O O O O Si O Si Si O O Si O O Si Si Si O O O Si O Si O O O Si Si Si Si O O O O O O O O O O O Si Si O O Si O O Si O O O O Hf O O O O O O O O O O O Hf Hf Hf O Hf O O O O O Hf Hf O O Hf O Hf O O O Hf O O O O Hf Hf O O Hf O O O O Hf Hf O O Hf Hf O O Hf O O Hf O O O Hf Hf O O O Hf O Hf O Hf O O Ta O O O O O O Ta Ta O Ta Ta O O Ta Ta O O O Ta O O O O O O Ta O O O O O O Ta O O Ta O Ta O O", "tags": "111010101100101011100001100001100000100110101101111001101110001000011100111121222112111212221112212122221211222122212111211211122111122112212222111111111111111111111111111111111111111111", "positions_angstrom": [[5.352, 9.402, 11.241], [10.301, 0.708, 10.015], [2.494, 8.917, 11.322], [9.895, 1.526, 6.032], [6.199, 2.584, 12.046], [2.95, 8.216, 5.31], [5.22, 6.918, 13.851], [3.954, 6.67, 8.735], [8.613, 1.715, 11.677], [9.014, 0.34, 10.933], [7.539, 0.433, 5.264], [5.524, 9.154, 5.235], [1.545, 7.621, 11.462], [8.316, 4.594, 7.676], [7.991, 8.672, 12.712], [4.426, 3.384, 8.558], [3.641, 1.889, 12.299], [7.249, 4.462, 8.876], [1.748, 2.185, 10.498], [0.412, 2.685, 6.575], [1.203, 8.597, 7.221], [1.874, 0.763, 8.2], [1.94, 2.366, 6.159], [7.498, 5.742, 9.891], [8.388, 5.829, 11.28], [10.326, 4.081, 6.01], [7.068, 9.426, 5.705], [8.041, 10.284, 8.305], [0.317, 2.795, 8.204], [5.465, 8.503, 9.899], [2.126, 1.463, 11.921], [9.375, 7.399, 7.256], [2.1, 6.208, 6.804], [9.219, 7.242, 5.638], [4.06, 9.236, 5.965], [2.875, 1.327, 7.01], [1.276, 1.942, 13.188], [3.12, 4.274, 8.23], [8.546, 5.795, 5.313], [7.648, 2.98, 11.421], [6.552, 9.254, 12.249], [1.636, 7.568, 6.032], [8.036, 7.124, 12.19], [5.764, 4.244, 8.205], [7.532, 3.165, 9.812], [4.904, 1.963, 11.313], [8.265, 1.59, 6.141], [4.17, 8.251, 8.955], [0.614, 6.868, 10.373], [4.536, 2.938, 10.091], [7.839, 10.312, 9.895], [0.289, 7.352, 5.105], [3.415, 0.221, 5.966], [9.984, 5.92, 11.0], [2.923, 8.934, 9.745], [9.588, 9.929, 7.969], [8.132, 4.403, 12.034], [5.131, 0.437, 10.802], [4.313, 3.764, 18.308], [7.849, 1.303, 7.719], [10.303, 8.498, 8.019], [2.657, 5.803, 8.279], [1.491, 5.966, 9.372], [7.112, 9.356, 7.337], [8.732, 4.411, 6.132], [4.313, 8.902, 7.516], [8.168, 8.371, 5.104], [0.898, 1.621, 9.221], [1.918, 10.353, 11.747], [10.404, 8.07, 9.554], [4.19, 2.051, 7.655], [7.878, 3.098, 5.639], [4.358, 9.691, 20.493], [8.729, 0.866, 19.819], [0.878, 5.68, 22.199], [4.133, 9.317, 18.308], [0.775, 4.04, 25.794], [4.324, 0.59, 22.151], [4.277, 4.04, 25.794], [0.776, 9.289, 25.795], [9.528, 1.631, 23.785], [0.534, 1.678, 16.382], [0.592, 2.91, 21.917], [7.776, 9.288, 25.794], [8.025, 2.936, 15.503], [0.833, 4.409, 20.553], [6.122, 7.093, 21.618], [4.278, 9.289, 25.795], [2.58, 7.01, 21.714], [6.027, 9.606, 23.975], [6.025, 1.633, 23.785], [9.528, 9.606, 23.974], [0.898, 8.212, 21.763], [7.926, 8.969, 18.377], [9.713, 2.187, 18.236], [2.526, 8.138, 25.366], [4.273, 6.848, 25.732], [2.84, 2.935, 15.438], [9.528, 2.889, 25.367], [9.139, 9.617, 12.0], [4.277, 5.474, 24.264], [7.779, 4.039, 25.795], [7.779, 6.847, 25.735], [4.278, 1.599, 25.742], [9.498, 7.266, 21.645], [2.526, 4.358, 23.976], [4.149, 5.686, 22.106], [7.827, 6.992, 20.014], [9.528, 4.353, 23.972], [6.027, 2.888, 25.368], [9.528, 8.138, 25.366], [9.473, 3.26, 19.99], [0.777, 6.847, 25.739], [4.278, 0.227, 24.269], [2.521, 6.884, 23.781], [4.934, 3.02, 21.189], [0.778, 1.598, 25.741], [1.214, 8.772, 18.186], [4.149, 4.658, 20.079], [1.025, 9.562, 20.201], [2.529, 1.636, 23.787], [7.574, 2.997, 21.571], [9.359, 1.796, 21.58], [2.527, 2.89, 25.37], [0.636, 0.45, 21.868], [2.746, 8.295, 20.017], [2.352, 1.743, 21.678], [6.028, 4.356, 23.977], [6.028, 6.882, 23.783], [7.949, 4.795, 20.341], [9.834, 5.782, 20.217], [7.557, 5.131, 18.371], [6.012, 5.335, 20.531], [7.778, 0.224, 24.268], [0.776, 5.476, 24.265], [6.043, 2.765, 15.95], [0.811, 3.912, 18.398], [7.777, 1.597, 25.737], [0.778, 0.226, 24.268], [7.917, 5.802, 22.181], [7.779, 5.473, 24.266], [9.53, 6.881, 23.783], [6.027, 8.139, 25.365], [2.528, 9.61, 23.978], [4.201, 1.322, 17.22], [6.082, 1.739, 21.733], [2.396, 10.164, 16.105], [3.998, 8.801, 12.068], [7.765, 1.081, 14.496], [4.395, 6.457, 18.747], [6.717, 7.144, 16.624], [6.077, 0.532, 20.229], [0.818, 10.211, 16.996], [4.396, 10.131, 16.576], [9.653, 2.972, 14.351], [6.049, 6.009, 15.275], [7.983, 10.249, 15.686], [6.286, 9.984, 16.451], [9.83, 9.664, 16.036], [0.347, 5.167, 17.076], [3.104, 7.52, 18.128], [2.354, 5.767, 20.086], [6.01, 8.58, 20.143], [0.859, 4.648, 15.369], [0.934, 2.762, 14.872], [7.787, 0.501, 22.155], [9.585, 8.951, 20.347], [3.865, 7.952, 16.237], [2.129, 8.06, 13.899], [1.863, 6.287, 17.35], [4.413, 9.991, 14.59], [4.356, 3.164, 16.564], [0.512, 0.668, 18.676], [7.352, 4.811, 14.843], [7.745, 8.448, 21.943], [2.594, 3.287, 20.498], [4.657, 5.052, 15.927], [9.605, 6.631, 17.272], [7.943, 6.963, 18.078], [9.272, 3.779, 16.926], [2.64, 0.36, 20.261], [3.816, 8.24, 14.283], [7.999, 8.806, 14.316], [7.743, 9.593, 20.198], [8.386, 1.333, 16.956], [4.319, 8.268, 21.942]]}, "run_times": ["melt and quench of 2 cells with the learned potential PET-MAD, 64 runs (186 atoms): 2,757 to 5,511 s each on 4 vCPUs (AMD EPYC, Intel Xeon).", "r²SCAN relaxation, 128 runs (186 atoms): 140 to 1,916 s each on 16 vCPUs (AMD EPYC, Intel Xeon).", "HSE06 single point, 4 runs (186 atoms): 699 to 1,373 s each on 16 vCPUs (AMD EPYC, Intel Xeon)."]}